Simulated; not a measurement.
{"molecule": "ClF5", "what": "The cross section and rate for the ionisation of chlorine pentafluoride by electrons, with its polarisability, in the gas", "formula": "ClF5", "about": "Each species is calculated as one molecule in vacuum, in its lowest form found. Molecules are chosen to fill series, and some have never been made.", "series": ["The ions of MF5, in the gas", "The ions of ClFₙ, in the gas"], "method": {"structure": "The lowest form found of the neutral, a singlet, from starts that the learned potential OrbMol-v2 proposed. It was relaxed in ωB97X-D3(BJ), in PySCF.", "cross_section": "The binary-encounter-Bethe (BEB) model of Kim and Rudd (Phys. Rev. A 50, 3954), a formula with no fitted constant, on the binding and kinetic energies of Hartree–Fock orbitals from PySCF 2.15.1. Those are in def2-TZVP. The level with the largest share (94%) of the orbital that ωB97X-D3(BJ)'s ion lacks is moved to ωB97M-V's vertical ionisation energy, as is any that lies above that, and the others keep Hartree–Fock's energies, which are often too deep. The rates depend strongly on those levels, so they're rougher than the peak. It's the total over all the ions that a collision gives, but leaves out excitation followed by autoionisation. Orbitals of like energies are listed together. Atoms beyond Ne have that basis uncontracted, and SBKJC core potentials, after Huo and Kim (Chem. Phys. Lett. 319, 576). Ionisation from those cores is left out.", "on_G₀W₀'s_levels": "The same sum, on ωB97X-D3(BJ)'s orbitals in that basis, with their binding energies from PySCF's G₀W₀ (density-fitted, by analytic continuation), and with no level moved. Each estimates a band of the photoelectron spectrum, without spin–orbit coupling, though beyond about 20 eV a real band often breaks up into satellites. Levels that DFT puts deeper than 40 eV only keep DFT's energies, and are marked so. A level's make-up is Löwdin's, in the free atoms' orbitals.", "dipole_and_polarisability": "ωB97M-V without its VV10 term, in PySCF, with all electrons in x2c-TZVPPall and diffuse functions. The polarisability is the electronic part alone, from the dipole in small static fields."}, "checks_against_measurements": ["On 13 measured peak cross sections of main-group molecules (etchants, CO2 and halides of Si, Ga, Ge and Sn), BEB on Hartree–Fock's levels is off by a mean of 1.54 Å² (20.6%), and it misses the limits that were set beforehand (20% in values, 50% in their differences, and 85% of those with the right sign). Its mean signed error is -9.8%, and its largest is 3.71 Å². Its differences between related molecules are 38% off, and 10 of the 11 that are clearly not zero have the right sign. On those 13, BEB on G₀W₀'s levels is off by 22.7%, and misses the limits too. On 7 more (alcohols, oxides of nitrogen and C2H2), which are too few to judge, the two are off by 12.5% and 20.6%, or 16.1% and 19.5% with a rough value for SiMe4.", "The rates, and the cross sections away from the peak, aren't checked.", "On 240 measured photoelectron bands up to 20 eV, of 50 small closed-shell molecules with no metal (matched in order), G₀W₀ is off by a mean of 0.24 eV (1.6%) and at most 1.0 eV, which passes the limit of 3% that was set beforehand. On 58 measured first bands of closed shells, many with heavy atoms, G₀W₀ is off by a mean of 0.15 eV (1.3%) and at most 0.5 eV, which passes the limit of 3% that was set beforehand. Radicals' aren't checked.", "On 16 measured polarisabilities (of hydrides, halides, three metallocenes and OsO4), ωB97M-V is off by a mean of 0.31 Å³ (3.6%), which passes the limit of 6% that was set beforehand, as do its trends. It had no case like this one, so this counts as unchecked."], "vertical_ionisation_energy_eV": {"ωB97M-V": 13.31, "PBE0-D3(BJ)": 13.21, "r²SCAN-D4": 12.99, "B2GP-PLYP-D3(BJ)": 13.48, "CCSD(T)": 13.41}, "Hartree–Fock_orbitals_[binding_eV,kinetic_eV,electrons]": [[14.4, 74.7, 2, "moved to the ionisation energy"], [18.0, 95.7, 2], [18.7, 89.4, 8], [19.0, 89.8, 6], [21.5, 79.5, 6], [24.5, 59.7, 2], [24.8, 66.7, 4], [33.2, 63.4, 2], [44.0, 109.5, 2], [45.3, 101.1, 6], [49.3, 73.9, 2], [717.8, 1013.5, 10]], "BEB_cross_section_Å²": {"15 eV": 0.0657, "20 eV": 0.413, "30 eV": 2.36, "50 eV": 5.02, "70 eV": 6.33, "100 eV": 7.07, "200 eV": 6.78, "500 eV": 4.62, "1000 eV": 2.98}, "its_peak": {"eV": 126, "Å²": 7.2}, "BEB_rate_coefficient_for_Maxwellian_electrons_m³_per_s": {"kT = 2 eV": {"value": 1.1e-17, "with_the_methods'_highest_and_lowest_ionisation_energies": [9.9e-18, 1.2e-17]}, "kT = 3 eV": {"value": 1.8e-16, "with_the_methods'_highest_and_lowest_ionisation_energies": [1.7e-16, 2e-16]}, "kT = 5 eV": {"value": 2.4e-15, "with_the_methods'_highest_and_lowest_ionisation_energies": [2.3e-15, 2.5e-15]}, "kT = 10 eV": {"value": 2.3e-14, "with_the_methods'_highest_and_lowest_ionisation_energies": [2.3e-14, 2.3e-14]}}, "on_G₀W₀'s_levels": {"G₀W₀_levels_[binding_eV,kinetic_eV,electrons,make-up]": [[13.4, 81.8, 2, "68% F 2p"], [15.2, 97.7, 2, "100% F 2p"], [16.0, 92.5, 10, "100% F 2p"], [16.6, 87.5, 2, "96% F 2p"], [17.1, 88.0, 2, "96% F 2p"], [18.4, 78.1, 6, "97% F 2p"], [21.9, 61.3, 2, "53% F 2p, 35% Cl 3p"], [22.1, 67.6, 4, "58% F 2p, 27% Cl 3p"], [29.1, 71.7, 2, "41% F 2s, 38% Cl 3s"], [37.5, 110.9, 2, "99% F 2s"], [38.6, 100.2, 6, "84% F 2s"], [41.8, 65.7, 2, "57% F 2s, 30% Cl 3s", "DFT's"], [675.6, 1012.9, 10, "100% F 1s", "DFT's"]], "BEB_cross_section_Å²": {"15 eV": 0.0564, "20 eV": 1.02, "30 eV": 3.59, "50 eV": 6.69, "70 eV": 8.09, "100 eV": 8.8, "200 eV": 8.2, "500 eV": 5.49, "1000 eV": 3.51}, "its_peak": {"eV": 117, "Å²": 8.86}, "BEB_rate_coefficient_for_Maxwellian_electrons_m³_per_s": {"kT = 2 eV": 1.9e-17, "kT = 3 eV": 3.4e-16, "kT = 5 eV": 4.1e-15, "kT = 10 eV": 3.4e-14}, "agreement": "Its first level, at 13.42 eV, is 1% above ωB97M-V's vertical ionisation energy. Its peak is 23% above that on Hartree–Fock's levels, and its rate at kT = 3 eV is 87% above theirs."}, "in_ωB97M-V": {"dipole_moment_D": 0.59, "mean_polarisability_Å³": 5.3}, "atoms_in_ωB97X-D3(BJ)_Å": "Cl 0.000 0.000 0.000; F -0.310 0.625 -1.440; F -0.212 1.539 0.576; F -1.633 -0.255 0.105; F 1.586 0.350 -0.326; F 0.164 -1.443 -0.798", "run_times": ["ωB97X-D3(BJ) relaxations of a neutral species, with its vibrations, and its single points in four functionals and with spin–orbit coupling, and its ions at that structure, its Hartree–Fock orbitals and its dipole in small fields, in PySCF (6 atoms): 546 s on 4 vCPUs (Intel Xeon).", "ωB97X-D3(BJ) single points of a neutral and its cation, with the neutral's Hartree–Fock orbitals and G0W0 levels, in PySCF (6 atoms): 46 s on 4 vCPUs (AMD EPYC)."]}